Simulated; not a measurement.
{"formula": "ScHfZrIn", "space_group": "P4/nmm", "property": "orbital make-up of the electronic states", "method": {"name": "r²SCAN, with Löwdin's projections of the states", "program": "our DFT code", "known_error": "In our tests on 61 crystals, our DFT code and VASP agreed within 0.05 eV on a centre and 1 point on a share nine times in ten, but another choice of orbitals often changes a share by 10 to 60% of itself, and typically moves a centre by 0.1 eV, or by 0.3 for an early metal's d and 0.7 for a metal's p."}, "notes": ["Our DFT code projects the states on free atoms' orbitals, made orthogonal by Löwdin's method, and our own script averages over energy, so counts and shares are approximate.", "A shell's centre is the mean energy of the middle 80% of its filled states, over all its element's atoms, and its marks are the means around their 10% and 90% points. Its count includes its share of the bonds, so a formally empty shell has one too.", "Energies are from the Fermi level, and states are counted down to −17 eV. A shell may have gaps between its marks, so its centre is a mean and needn't be a level. Weight in a distant band can pull a mark far out, and the centre too.", "Densities of states are of both spins, and are converged to about 5%, except beside narrow peaks and in dips. Those at the Fermi level are averaged over about 0.1 eV, so beside a steep edge they take in its tail.", "The rest of the states lies in shells that aren't named, such as most elements' outer s, or in no orbital, as between the atoms. Most metals' empty p shells aren't projected on, so their neighbours' counts and shares take in part of that weight.", "The d shell of Sc is wide enough to take in part of the neighbours' states, so its weight in the filled states and at the Fermi level can be too high.", "These states are calculated without spin–orbit coupling, which would split Hf 5d and In 5p."], "caution": "The crystal's structure or ground state is in some doubt; see the notes after the results.", "values": {"filled_shells": {"Sc 3d": {"electrons_per_atom": 1.8, "centre_eV": -1.06, "lower_mark_eV": -3.2, "upper_mark_eV": -0.2}, "Hf 5d": {"electrons_per_atom": 3.0, "centre_eV": -1.51, "lower_mark_eV": -4.0, "upper_mark_eV": -0.4}, "Zr 4d": {"electrons_per_atom": 3.2, "centre_eV": -1.33, "lower_mark_eV": -3.8, "upper_mark_eV": -0.3}, "In 5s": {"electrons_per_atom": 1.1, "centre_eV": -6.16, "lower_mark_eV": -7.2, "upper_mark_eV": -3.8}, "In 5p": {"electrons_per_atom": 2.6, "centre_eV": -2.32, "lower_mark_eV": -4.1, "upper_mark_eV": -0.8}}, "states_at_the_fermi_level_per_eV_per_atom": 0.88, "mean_states_per_eV_per_atom_in_ranges_from_the_fermi_level": {"−1.5 to 0 eV": 1.05, "−0.3 to 0 eV": 0.93, "0 to 0.3 eV": 0.91, "0 to 1.5 eV": 0.98}, "shares_at_the_fermi_level_percent": {"Sc 3d": 30, "Zr 4d": 25, "Hf 5d": 25, "In 5p": 9, "In 5s": 1, "the rest": 10}, "states_at_the_fermi_level_per_eV_per_atom_of_its_element": {"Sc 3d": 1.07, "Hf 5d": 0.87, "Zr 4d": 0.89, "In 5s": 0.028, "In 5p": 0.31}}, "structure": {"origin_choice": 2, "cell": {"a": 4.367, "c": 9.39}, "sites": [["Sc", "2a", 0.75, 0.25, 0], ["Hf", "2b", 0.75, 0.25, 0.5], ["Zr", "2c", 0.25, 0.25, 0.2583], ["In", "2c", 0.25, 0.25, 0.75]], "relaxed_in": "r²SCAN", "starting_structure": "a calculated one from the Alexandria database"}, "ground_state": {"method": "r²SCAN", "program": "our DFT code", "energy_above_hull_meV_per_atom": 71, "magnetic_order": "antiferromagnetic", "kind_of_order_is_decided_in_this_method": false}, "notes_on_the_results": {"notes": ["Within 1.5 eV of the Fermi level the density of states, per eV and atom and averaged over about 0.1 eV, is highest (1.58) at −1.25 eV. It stays above half of that from −1.83 to −1.02 eV, which reaches beyond those 1.5 eV. Within 1.5 eV of the Fermi level it is lowest (0.58) at the upper end of that range.", "The remaining notes are on the crystal's structure and ground state.", "The magnetic order is undecided, since the lowest states are too close to rank with confidence. Only some starts reach its moments, and DFT often gives such a metal moments that the real one lacks, so this one's may not be real."]}, "run_times": {"this_property": ["Our DFT code, r²SCAN single point with density of states (16 atoms, 128 k-points, 840-point k-mesh for the density of states, spin-polarised): 4.7 min on 16 vCPUs (AMD EPYC)."]}}